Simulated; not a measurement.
{"material": "amorphous La₀.₇Zr₀.₃O₁.₆₅ on Si₃Ge", "family": "amorphous insulators on silicon, germanium and other cubic channels", "design": {"channel": "Si3Ge", "host": "La", "guest": "Zr", "share": 0.3, "nitrogen": 0}, "what": "one periodic stack of amorphous La₀.₇Zr₀.₃O₁.₆₅ and Si₃Ge(001), with two interfaces", "formula": "La28Zr12Ge24O82Si64", "method": "A stack is periodic, with two abrupt interfaces on Si₃Ge(001), and has no native oxide, interlayer, hydrogen or fixed charge. The insulator has just enough extra anions to take the electrons of the faces' cut bonds. The channel is an unstrained, ordered cell of eight atoms, and not a random alloy. The insulator was melted and quenched between the faces by the learned potential PET-MAD, with every mass set to 25 u, under restraints that keep the channel whole, its back bonds free of anions, the anions apart and the film unpolarised. Then r²SCAN relaxed it for up to about eight steps at one k-point, with the channel's inner planes held, and lined up the two sides by the potentials at their atoms. The insulator's edges are medians over 6 cells of the glass alone, which PET-MAD quenched and r²SCAN relaxed. They are from PBE0 with 1/ε∞ of exact exchange, in one snapshot of PET-MAD's zero-point and 300 K vibrations. The channel's edges are HSE06's at r²SCAN's lattice, with the valence edge raised as spin–orbit coupling raises r²SCAN's. The code is our DFT code, but for the channel's lattice and spin–orbit shift and the glass's ε∞, which are VASP's.", "check_against_measurements": {"summary": "This method failed its check, against internal photoemission from one group on 12 channels and photoemission from seven groups on silicon. Between channels, a change in the insulator's conduction edge over the channel's valence edge was 0.68 eV off (root mean square), where 0.5 was allowed and predicting no change gives 0.70. A change of insulator was 0.69 eV off for electrons, against 0.64, and 0.87 for holes, against 0.92. Without silica, both were about twice as far off as predicting no change. Against internal photoemission, the conduction edges of insulators other than silica lay 0.5 eV too low on silicon, on average, and 0.5 eV too high on germanium. Barriers for holes were 0.7 eV too high on average, and Al₂O₃'s and HfO₂'s on silicon 0.9 to 2.3 eV too high. Nine of the alloy channels weren't compared, SiGe among them. The channel's gap, which the barrier for electrons subtracts, is unchecked, as are the density, the permittivity and the bonds.", "properties": {}}, "caveats": ["The potential feels no long-range field, and it sets where the ions near the interface end up, and so the interface's dipole. Melting eight pairs again in r²SCAN moved their mean barriers by up to 0.7 eV, and the standard errors leave that out.", "A stack has a gap if r²SCAN gives it over 0.3 eV at its one k-point. The others are averaged in, and the mean is unsound if they are the majority.", "By our own rule, a cell is partly crystallised if its cations' strongest Bragg peak is over half a perfect crystal's. Glassy ones have 0.15 to 0.4 of it, and some lie between.", "The hybrid's gaps of these glasses can miss those of real films by about 2 eV either way. Silica's is 9.9 eV against a measured 8.9 (Afanas'ev and Stesmans, 2000)."], "against_photoemission": "This very pair wasn't compared. In the check's AlLaO₃ on Si, the insulator's conduction edge over the channel's valence edge is within 0.1 eV of one group's measured value, and the barrier for holes is 0.36 eV above what follows from that group's gap of the insulator. In the check's LaLuO₃ on Si, the insulator's conduction edge over the channel's valence edge is 0.12 eV below one group's measured value, and the barrier for holes is 0.21 eV above what follows from that group's gap of the insulator. In the check's LaScO₃ on Si, the insulator's conduction edge over the channel's valence edge is 0.18 eV below one group's measured value, and the barrier for holes is within 0.1 eV of what follows from that group's gap of the insulator. This design may miss by another amount.", "this_stack": {"electron_barrier_ev": 1.629, "hole_barrier_ev": 2.924, "r2scan_gap_at_one_k_point_ev": 1.136}, "mean_of_all_stacks": {"electron_barrier_ev": 2.028, "hole_barrier_ev": 2.525, "percent_with_a_gap": 90.0}, "partly_crystallised": false, "strongest_bragg_peak_of_the_cations": 0.262, "mean_atom_of_the_channel_faces": {"bonds_to_insulator_anions": 2.062, "bonds_to_insulator_cations": 0.0, "bonds_along_the_face": 0.0, "share_with_under_four_bonds": 0.0}, "largest_force_left_ev_angstrom": 0.093, "quench_ps": 13.8, "structure_from_learned_potential": {"lattice_angstrom": [[10.99, 0.0, 0.0], [0.0, 10.99, 0.0], [0.0, 0.0, 33.265]], "sites_fractional": [["Si", 0.9925, 0.9787, 0.4134], ["Si", 0.2804, 0.2776, 0.4175], ["Si", 0.0272, 0.5385, 0.415], ["Si", 0.2466, 0.7339, 0.405], ["Si", 0.5258, 0.0338, 0.4165], ["Si", 0.7382, 0.2337, 0.4152], ["Si", 0.47, 0.4989, 0.4162], ["Si", 0.7803, 0.7709, 0.4131], ["Ge", 0.1251, 0.3754, 0.3775], ["Si", 0.3859, 0.1382, 0.3739], ["Ge", 0.1293, 0.8785, 0.3691], ["Si", 0.3773, 0.6196, 0.3669], ["Ge", 0.6221, 0.3791, 0.3767], ["Si", 0.8824, 0.1287, 0.3752], ["Ge", 0.6217, 0.8754, 0.3768], ["Si", 0.8837, 0.6317, 0.3706], ["Si", 0.0018, 0.2519, 0.3327], ["Ge", 0.259, 0.0102, 0.3309], ["Si", 0.0031, 0.7527, 0.3283], ["Ge", 0.2458, 0.4948, 0.3294], ["Si", 0.5037, 0.2572, 0.3306], ["Ge", 0.7527, 0.0011, 0.3324], ["Si", 0.5034, 0.7523, 0.331], ["Ge", 0.7512, 0.5018, 0.332], ["Si", 0.1236, 0.1264, 0.2891], ["Si", 0.3764, 0.3736, 0.2891], ["Si", 0.1236, 0.6264, 0.2891], ["Si", 0.3764, 0.8736, 0.2891], ["Si", 0.6236, 0.1264, 0.2891], ["Si", 0.8764, 0.3736, 0.2891], ["Si", 0.6236, 0.6264, 0.2891], ["Si", 0.8764, 0.8736, 0.2891], ["Si", 0.9986, 0.0014, 0.2487], ["Si", 0.2514, 0.2486, 0.2487], ["Si", 0.9986, 0.5014, 0.2487], ["Si", 0.2514, 0.7486, 0.2487], ["Si", 0.4986, 0.0014, 0.2487], ["Si", 0.7514, 0.2486, 0.2487], ["Si", 0.4986, 0.5014, 0.2487], ["Si", 0.7514, 0.7486, 0.2487], ["Ge", 0.1236, 0.3736, 0.2074], ["Si", 0.3764, 0.1264, 0.2074], ["Ge", 0.1236, 0.8736, 0.2074], ["Si", 0.3764, 0.6264, 0.2074], ["Ge", 0.6236, 0.3736, 0.2074], ["Si", 0.8764, 0.1264, 0.2074], ["Ge", 0.6236, 0.8736, 0.2074], ["Si", 0.8764, 0.6264, 0.2074], ["Si", 0.9986, 0.2486, 0.1652], ["Ge", 0.2514, 0.0014, 0.1652], ["Si", 0.9986, 0.7486, 0.1652], ["Ge", 0.2514, 0.5014, 0.1652], ["Si", 0.4986, 0.2486, 0.1652], ["Ge", 0.7514, 0.0014, 0.1652], ["Si", 0.4986, 0.7486, 0.1652], ["Ge", 0.7514, 0.5014, 0.1652], ["Si", 0.1236, 0.1264, 0.1239], ["Si", 0.3764, 0.3736, 0.1239], ["Si", 0.1236, 0.6264, 0.1239], ["Si", 0.3764, 0.8736, 0.1239], ["Si", 0.6236, 0.1264, 0.1239], ["Si", 0.8764, 0.3736, 0.1239], ["Si", 0.6236, 0.6264, 0.1239], ["Si", 0.8764, 0.8736, 0.1239], ["Si", 0.0006, 0.0006, 0.0845], ["Si", 0.2528, 0.2453, 0.0827], ["Si", 0.9998, 0.4993, 0.0822], ["Si", 0.2558, 0.7413, 0.0831], ["Si", 0.4995, 0.9966, 0.08], ["Si", 0.7529, 0.2464, 0.0841], ["Si", 0.4889, 0.5077, 0.0835], ["Si", 0.7453, 0.7535, 0.0826], ["Ge", 0.1187, 0.3617, 0.0407], ["Si", 0.375, 0.1221, 0.0387], ["Ge", 0.1235, 0.867, 0.0448], ["Si", 0.3864, 0.6394, 0.0373], ["Ge", 0.6085, 0.3624, 0.0474], ["Si", 0.8834, 0.1281, 0.0429], ["Ge", 0.6131, 0.8614, 0.0346], ["Si", 0.8765, 0.6335, 0.0437], ["Si", 0.0217, 0.2165, 0.9967], ["Ge", 0.2318, 0.9995, 0.9994], ["Si", 0.9825, 0.7743, 0.0009], ["Ge", 0.2607, 0.4835, 0.0021], ["Si", 0.4797, 0.2662, 0.9991], ["Ge", 0.7741, 0.9861, 0.0025], ["Si", 0.5644, 0.7356, 0.9736], ["Ge", 0.7279, 0.5058, 0.0115], ["Zr", 0.5186, 0.863, 0.5933], ["O", 0.1548, 0.3932, 0.7755], ["O", 0.4895, 0.0661, 0.7942], ["O", 0.8742, 0.699, 0.6326], ["Zr", 0.3894, 0.7074, 0.4956], ["O", 0.3747, 0.5508, 0.5254], ["O", 0.9889, 0.666, 0.7083], ["O", 0.1094, 0.1029, 0.9828], ["O", 0.584, 0.5279, 0.8207], ["O", 0.1549, 0.6526, 0.8166], ["O", 0.445, 0.7224, 0.9457], ["La", 0.6832, 0.6663, 0.6583], ["O", 0.0444, 0.9363, 0.6215], ["O", 0.9115, 0.9035, 0.7044], ["La", 0.967, 0.7788, 0.8434], ["O", 0.7501, 0.0645, 0.9557], ["La", 0.6996, 0.5026, 0.759], ["O", 0.2358, 0.2197, 0.46], ["La", 0.7424, 0.5041, 0.4717], ["O", 0.629, 0.6016, 0.9808], ["O", 0.5136, 0.5785, 0.4551], ["O", 0.7321, 0.46, 0.6221], ["O", 0.1549, 0.8422, 0.8763], ["La", 0.8623, 0.1306, 0.8156], ["O", 0.8905, 0.604, 0.7845], ["La", 0.3122, 0.5285, 0.8156], ["O", 0.6106, 0.222, 0.686], ["O", 0.5502, 0.6719, 0.6033], ["O", 0.4746, 0.8062, 0.5338], ["O", 0.5392, 0.2378, 0.9556], ["La", 0.9126, 0.5603, 0.5819], ["O", 0.7848, 0.3055, 0.4538], ["La", 0.595, 0.8713, 0.7759], ["O", 0.3756, 0.4495, 0.6175], ["Zr", 0.6204, 0.3527, 0.8386], ["La", 0.2424, 0.1959, 0.7866], ["O", 0.3281, 0.7896, 0.4412], ["O", 0.3581, 0.9012, 0.6166], ["O", 0.5318, 0.9848, 0.7157], ["La", 0.0543, 0.4646, 0.7154], ["O", 0.7747, 0.7114, 0.4577], ["O", 0.6425, 0.8749, 0.6387], ["O", 0.0331, 0.8543, 0.7782], ["La", 0.39, 0.3831, 0.9124], ["O", 0.0379, 0.1263, 0.7788], ["O", 0.2458, 0.0428, 0.5488], ["La", 0.2526, 0.8497, 0.8114], ["O", 0.7897, 0.7303, 0.8778], ["O", 0.8855, 0.8741, 0.9823], ["O", 0.1956, 0.4189, 0.8616], ["La", 0.7443, 0.2687, 0.9322], ["O", 0.5506, 0.9179, 0.862], ["La", 0.9965, 0.4513, 0.8243], ["O", 0.9729, 0.5126, 0.8928], ["O", 0.1586, 0.8737, 0.6945], ["Zr", 0.3747, 0.1297, 0.5809], ["O", 0.4588, 0.004, 0.4578], ["Zr", 0.8835, 0.7595, 0.7508], ["Zr", 0.4768, 0.0864, 0.8516], ["La", 0.2655, 0.0044, 0.4785], ["O", 0.1129, 0.127, 0.6953], ["O", 0.8436, 0.1899, 0.6523], ["O", 0.7979, 0.4388, 0.9684], ["O", 0.6636, 0.1585, 0.8644], ["Zr", 0.0213, 0.791, 0.6617], ["O", 0.7397, 0.5184, 0.5378], ["La", 0.1772, 0.8409, 0.5773], ["O", 0.6237, 0.416, 0.8952], ["O", 0.6398, 0.1258, 0.4254], ["O", 0.8435, 0.4049, 0.7137], ["O", 0.2499, 0.9335, 0.9509], ["La", 0.0505, 0.1693, 0.6362], ["O", 0.989, 0.7238, 0.5457], ["La", 0.4161, 0.3665, 0.6819], ["O", 0.3812, 0.3739, 0.9875], ["Zr", 0.746, 0.3436, 0.6686], ["O", 0.1378, 0.6435, 0.4256], ["O", 0.2931, 0.055, 0.8487], ["O", 0.39, 0.2849, 0.5494], ["O", 0.9752, 0.2713, 0.9541], ["O", 0.6629, 0.793, 0.9417], ["La", 0.7297, 0.0207, 0.6796], ["O", 0.5759, 0.3239, 0.7744], ["La", 0.7366, 0.9421, 0.8983], ["O", 0.8852, 0.8763, 0.4218], ["La", 0.5428, 0.4901, 0.5735], ["O", 0.3764, 0.586, 0.8801], ["O", 0.7966, 0.3484, 0.8158], ["O", 0.3679, 0.3956, 0.4328], ["La", 0.8432, 0.6236, 0.9345], ["O", 0.9695, 0.53, 0.4603], ["Zr", 0.0684, 0.9892, 0.7357], ["O", 0.5314, 0.0461, 0.58], ["O", 0.9269, 0.9839, 0.8674], ["La", 0.0031, 0.7521, 0.4824], ["La", 0.2494, 0.3872, 0.5161], ["O", 0.3091, 0.1713, 0.6354], ["O", 0.6053, 0.4749, 0.6935], ["La", 0.1323, 0.0503, 0.9014], ["Zr", 0.1981, 0.4987, 0.6243], ["O", 0.2219, 0.7844, 0.5096], ["O", 0.7267, 0.0869, 0.7546], ["O", 0.1299, 0.4558, 0.5676], ["O", 0.7074, 0.7227, 0.7306], ["O", 0.2445, 0.4834, 0.6856], ["Zr", 0.0898, 0.3606, 0.9089], ["O", 0.1336, 0.6737, 0.6251], ["O", 0.445, 0.2769, 0.8487], ["O", 0.7921, 0.8551, 0.797], ["O", 0.054, 0.3943, 0.6446], ["O", 0.0361, 0.7084, 0.9609], ["La", 0.2398, 0.7164, 0.9282], ["La", 0.3299, 0.0105, 0.687], ["O", 0.0609, 0.9752, 0.4571], ["O", 0.227, 0.2401, 0.918], ["O", 0.213, 0.4955, 0.9492], ["O", 0.2442, 0.9979, 0.7579], ["Zr", 0.5609, 0.1661, 0.7454], ["La", 0.5541, 0.6849, 0.8708], ["O", 0.3771, 0.2038, 0.7279], ["O", 0.0002, 0.2555, 0.8682], ["O", 0.4349, 0.744, 0.8063]]}, "structure_after_r2scan": {"lattice_angstrom": [[10.99, 0.0, 0.0], [0.0, 10.99, 0.0], [0.0, 0.0, 33.265]], "sites_fractional": [["Si", 0.9924, 0.9791, 0.4125], ["Si", 0.2816, 0.2787, 0.4171], ["Si", 0.0283, 0.5396, 0.4143], ["Si", 0.2472, 0.7338, 0.4043], ["Si", 0.5269, 0.0344, 0.4162], ["Si", 0.7375, 0.2338, 0.4146], ["Si", 0.4719, 0.4981, 0.4146], ["Si", 0.7817, 0.7723, 0.4123], ["Ge", 0.1243, 0.3744, 0.3778], ["Si", 0.3862, 0.1383, 0.374], ["Ge", 0.1292, 0.8783, 0.3689], ["Si", 0.3778, 0.6201, 0.3664], ["Ge", 0.6223, 0.3787, 0.3759], ["Si", 0.8825, 0.1297, 0.3751], ["Ge", 0.6211, 0.875, 0.3771], ["Si", 0.885, 0.6332, 0.3702], ["Si", 0.0015, 0.2515, 0.3321], ["Ge", 0.2595, 0.0106, 0.3306], ["Si", 0.0039, 0.7533, 0.3278], ["Ge", 0.2456, 0.4945, 0.3293], ["Si", 0.5033, 0.2566, 0.3302], ["Ge", 0.7532, 0.0009, 0.3324], ["Si", 0.5038, 0.7527, 0.3305], ["Ge", 0.7521, 0.5025, 0.3316], ["Si", 0.1236, 0.1264, 0.2891], ["Si", 0.3764, 0.3736, 0.2891], ["Si", 0.1236, 0.6264, 0.2891], ["Si", 0.3764, 0.8736, 0.2891], ["Si", 0.6236, 0.1264, 0.2891], ["Si", 0.8764, 0.3736, 0.2891], ["Si", 0.6236, 0.6264, 0.2891], ["Si", 0.8764, 0.8736, 0.2891], ["Si", 0.9986, 0.0014, 0.2487], ["Si", 0.2514, 0.2486, 0.2487], ["Si", 0.9986, 0.5014, 0.2487], ["Si", 0.2514, 0.7486, 0.2487], ["Si", 0.4986, 0.0014, 0.2487], ["Si", 0.7514, 0.2486, 0.2487], ["Si", 0.4986, 0.5014, 0.2487], ["Si", 0.7514, 0.7486, 0.2487], ["Ge", 0.1236, 0.3736, 0.2074], ["Si", 0.3764, 0.1264, 0.2074], ["Ge", 0.1236, 0.8736, 0.2074], ["Si", 0.3764, 0.6264, 0.2074], ["Ge", 0.6236, 0.3736, 0.2074], ["Si", 0.8764, 0.1264, 0.2074], ["Ge", 0.6236, 0.8736, 0.2074], ["Si", 0.8764, 0.6264, 0.2074], ["Si", 0.9986, 0.2486, 0.1652], ["Ge", 0.2514, 0.0014, 0.1652], ["Si", 0.9986, 0.7486, 0.1652], ["Ge", 0.2514, 0.5014, 0.1652], ["Si", 0.4986, 0.2486, 0.1652], ["Ge", 0.7514, 0.0014, 0.1652], ["Si", 0.4986, 0.7486, 0.1652], ["Ge", 0.7514, 0.5014, 0.1652], ["Si", 0.1236, 0.1264, 0.1239], ["Si", 0.3764, 0.3736, 0.1239], ["Si", 0.1236, 0.6264, 0.1239], ["Si", 0.3764, 0.8736, 0.1239], ["Si", 0.6236, 0.1264, 0.1239], ["Si", 0.8764, 0.3736, 0.1239], ["Si", 0.6236, 0.6264, 0.1239], ["Si", 0.8764, 0.8736, 0.1239], ["Si", 0.0005, 0.0012, 0.0848], ["Si", 0.2515, 0.2467, 0.0827], ["Si", 0.999, 0.4997, 0.0823], ["Si", 0.2554, 0.7413, 0.0838], ["Si", 0.4995, 0.9956, 0.08], ["Si", 0.7532, 0.2466, 0.0848], ["Si", 0.4888, 0.5071, 0.0838], ["Si", 0.7451, 0.7538, 0.0828], ["Ge", 0.1186, 0.3647, 0.0404], ["Si", 0.3749, 0.1226, 0.0392], ["Ge", 0.1241, 0.8676, 0.0458], ["Si", 0.3854, 0.6414, 0.0382], ["Ge", 0.6114, 0.3627, 0.0483], ["Si", 0.8831, 0.1303, 0.0437], ["Ge", 0.6142, 0.8615, 0.0345], ["Si", 0.8758, 0.6345, 0.0435], ["Si", 0.0209, 0.2181, 0.9979], ["Ge", 0.2294, 0.0019, 0.0005], ["Si", 0.9839, 0.7769, 0.0016], ["Ge", 0.2637, 0.4858, 0.0035], ["Si", 0.4804, 0.2687, 0.0008], ["Ge", 0.7758, 0.987, 0.0043], ["Si", 0.5699, 0.7354, 0.9746], ["Ge", 0.7253, 0.5079, 0.012], ["Zr", 0.5275, 0.8559, 0.5934], ["O", 0.165, 0.389, 0.7766], ["O", 0.4973, 0.0637, 0.795], ["O", 0.8832, 0.6948, 0.6315], ["Zr", 0.3949, 0.7076, 0.4941], ["O", 0.3799, 0.5506, 0.5236], ["O", 0.9988, 0.6608, 0.7069], ["O", 0.1075, 0.1042, 0.9841], ["O", 0.5911, 0.5238, 0.8201], ["O", 0.1655, 0.6502, 0.8176], ["O", 0.4495, 0.737, 0.947], ["La", 0.692, 0.6578, 0.6581], ["O", 0.0538, 0.9329, 0.6207], ["O", 0.9198, 0.8986, 0.7037], ["La", 0.9736, 0.7777, 0.8428], ["O", 0.746, 0.0631, 0.9575], ["La", 0.7093, 0.494, 0.7588], ["O", 0.2403, 0.2224, 0.4604], ["La", 0.7447, 0.5033, 0.4702], ["O", 0.6143, 0.5951, 0.9839], ["O", 0.5183, 0.5763, 0.4536], ["O", 0.7413, 0.4545, 0.6214], ["O", 0.1616, 0.8423, 0.8765], ["La", 0.8686, 0.1263, 0.8154], ["O", 0.9021, 0.5965, 0.7832], ["La", 0.3216, 0.5254, 0.8171], ["O", 0.6208, 0.2146, 0.6858], ["O", 0.5579, 0.6668, 0.604], ["O", 0.4803, 0.7984, 0.5344], ["O", 0.5389, 0.2397, 0.957], ["La", 0.9181, 0.5569, 0.5801], ["O", 0.7859, 0.3052, 0.4532], ["La", 0.605, 0.8673, 0.7755], ["O", 0.3788, 0.4477, 0.615], ["Zr", 0.6285, 0.3494, 0.8393], ["La", 0.251, 0.1894, 0.7859], ["O", 0.3302, 0.7901, 0.4401], ["O", 0.367, 0.8962, 0.6163], ["O", 0.5373, 0.9792, 0.7161], ["La", 0.0651, 0.4605, 0.7153], ["O", 0.7745, 0.7124, 0.4568], ["O", 0.6496, 0.8681, 0.6396], ["O", 0.0419, 0.8459, 0.777], ["La", 0.3945, 0.3825, 0.9134], ["O", 0.0456, 0.1178, 0.7787], ["O", 0.255, 0.0423, 0.5482], ["La", 0.2637, 0.8472, 0.8118], ["O", 0.7981, 0.7285, 0.8776], ["O", 0.8894, 0.8794, 0.9835], ["O", 0.2055, 0.4186, 0.8642], ["La", 0.7436, 0.2684, 0.934], ["O", 0.5613, 0.9172, 0.8631], ["La", 0.0061, 0.4461, 0.825], ["O", 0.9808, 0.5115, 0.8927], ["O", 0.1669, 0.8675, 0.6938], ["Zr", 0.3891, 0.1224, 0.5801], ["O", 0.4615, 0.0006, 0.4576], ["Zr", 0.8922, 0.7515, 0.7496], ["Zr", 0.4861, 0.0843, 0.8524], ["La", 0.2674, 0.0035, 0.4776], ["O", 0.1238, 0.1196, 0.6949], ["O", 0.8513, 0.1836, 0.6516], ["O", 0.7957, 0.4414, 0.9689], ["O", 0.6721, 0.1586, 0.8655], ["Zr", 0.0297, 0.7862, 0.66], ["O", 0.744, 0.5179, 0.5368], ["La", 0.187, 0.838, 0.5759], ["O", 0.6312, 0.4176, 0.8952], ["O", 0.6401, 0.1264, 0.4263], ["O", 0.8535, 0.3996, 0.7127], ["O", 0.2473, 0.9348, 0.9524], ["La", 0.0571, 0.1638, 0.6357], ["O", 0.9956, 0.7215, 0.5442], ["La", 0.4235, 0.3554, 0.6781], ["O", 0.3847, 0.3781, 0.9893], ["Zr", 0.7543, 0.3387, 0.668], ["O", 0.1407, 0.6417, 0.4253], ["O", 0.3012, 0.0543, 0.849], ["O", 0.4081, 0.2789, 0.5499], ["O", 0.9746, 0.2733, 0.9551], ["O", 0.6762, 0.7791, 0.9429], ["La", 0.7371, 0.0147, 0.6793], ["O", 0.587, 0.3157, 0.7752], ["La", 0.7443, 0.9385, 0.9007], ["O", 0.8832, 0.88, 0.4221], ["La", 0.549, 0.4905, 0.5708], ["O", 0.3865, 0.5859, 0.8821], ["O", 0.8052, 0.3448, 0.8161], ["O", 0.3701, 0.3962, 0.4316], ["La", 0.8519, 0.6192, 0.9343], ["O", 0.9696, 0.5315, 0.4594], ["Zr", 0.0764, 0.982, 0.7351], ["O", 0.5444, 0.0359, 0.5793], ["O", 0.9308, 0.9828, 0.8678], ["La", 0.0042, 0.7528, 0.4813], ["La", 0.2609, 0.3798, 0.517], ["O", 0.3285, 0.1685, 0.635], ["O", 0.6137, 0.4655, 0.6929], ["La", 0.1382, 0.05, 0.9008], ["Zr", 0.2031, 0.4942, 0.6234], ["O", 0.2271, 0.7854, 0.5086], ["O", 0.7331, 0.0789, 0.7549], ["O", 0.1332, 0.4479, 0.567], ["O", 0.7157, 0.7138, 0.7304], ["O", 0.2535, 0.4752, 0.6844], ["Zr", 0.0956, 0.3593, 0.9104], ["O", 0.1428, 0.6709, 0.624], ["O", 0.4531, 0.2758, 0.8498], ["O", 0.8023, 0.8479, 0.7957], ["O", 0.0616, 0.3878, 0.6443], ["O", 0.0388, 0.7113, 0.9615], ["La", 0.2467, 0.7179, 0.9287], ["La", 0.3368, 0.0048, 0.6862], ["O", 0.062, 0.978, 0.456], ["O", 0.2308, 0.2402, 0.9208], ["O", 0.2177, 0.4992, 0.9506], ["O", 0.2523, 0.9909, 0.7575], ["Zr", 0.5681, 0.1603, 0.7452], ["La", 0.5651, 0.6806, 0.8707], ["O", 0.3861, 0.2006, 0.7275], ["O", 0.0115, 0.2528, 0.869], ["O", 0.4442, 0.7425, 0.807]]}, "definitions": "The barrier for holes is the channel's valence edge less the insulator's, and that for electrons is the insulator's conduction edge less the channel's. By our own rule, the glass's valence edge passes over one filled level for every 20 anions, which in oxides usually puts it 0.2 to 0.7 eV under the highest, and with nitrogen can put it further. Its conduction edge passes over up to as many empty levels that are spread over fewer than ten atoms.", "run_times": ["r²SCAN and HSE06 on the channel's crystal in our DFT code (8 atoms): 120 s on 16 vCPUs (Intel Xeon).", "melt, quench and vibrations of the glass with PET-MAD, 6 runs (98 atoms): 1,840 to 1,894 s each on 4 vCPUs (AMD EPYC).", "r²SCAN relaxation of the glass in our DFT code, 6 runs (98 atoms): 285 to 915 s each on 16 vCPUs (AMD EPYC, Intel Xeon).", "levels of the glass in our DFT code, once with HSE06 and twice with dielectric-dependent PBE0, 6 runs (98 atoms): 290 to 583 s each on 16 vCPUs (AMD EPYC).", "melt and quench of the insulator on the channel with PET-MAD, 10 runs (210 atoms): 434 to 1,147 s each on 16 vCPUs (AMD EPYC, Intel Xeon).", "r²SCAN relaxation of the stack in our DFT code, 10 runs (210 atoms): 219 to 472 s each on 16 vCPUs (AMD EPYC, Intel Xeon)."]}